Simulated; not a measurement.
{"formula": "Eu4OCl6", "space_group": "P6_3mc", "property": "phonon spectrum", "method": {"name": "harmonic phonons by finite displacements in r²SCAN+rVV10", "program": "The DFT code for the forces and phonopy 4.13 for the interpolation, with our own scripts for the force constants and sums", "known_error": "In our tests of r²SCAN on magnetic insulators, mostly with a U, the highest optical frequency at Γ, without any longitudinal shift, was typically 1% from the measured one and at worst 35% (17 crystals), and the entropy, which lacks the spins' part, up to 22% too low (4)."}, "notes": ["The force constants are from frozen waves at 4 distinct wavevectors, on a superlattice that is at least 14 Å across.", "The LO–TO splitting is from Born charges and ε∞ found by perturbation theory with PBEsol+U, on the crystal as relaxed in PBEsol+U, with a U of 8.8 eV on Eu, so the longitudinal modes and the highest frequency are less sure than the rest.", "The optical frequencies at Γ are without the shift of the longitudinal modes.", "The sums over the modes are given whether or not the crystal survives to each temperature, and leave out anharmonicity, thermal expansion and the spins' part.", "An instability between the calculated wavevectors could be missed, as could a weak one to a uniform strain.", "The Debye temperature is that of a Debye spectrum with the same mean frequency, and can lie far from the usual one, which rests on the sound waves.", "The dispersion's lines are in the reciprocal axes of the conventional cell, and run from Γ up to the wave that doubles the primitive cell. A point with * is interpolated, which is least sure for the lowest branches, and can make a real mode imaginary. At ζ = 0 the longitudinal modes have their shift for that direction.", "The remaining notes are on the crystal's structure and ground state.", "r²SCAN can make the volume of a compound of divalent Eu 5% too small.", "r²SCAN puts europium's filled 4f states too high, so the real gap may be much wider than r²SCAN's.", "r²SCAN+rVV10 can choose the wrong magnetic order, or give one to a crystal that really has none."], "structure": {"cell": {"a": 9.348, "c": 7.056}, "sites": [["Eu", "2b", "1/3", "2/3", 0], ["Eu", "6c", 0.1962, 0.8038, 0.434], ["O", "2b", "1/3", "2/3", 0.329], ["Cl", "6c", 0.1408, 0.8592, 0.0399], ["Cl", "6c", 0.4678, 0.5322, 0.7205]], "relaxed_in": "r²SCAN+rVV10", "starting_structure": "a measured one from the Crystallography Open Database"}, "values": {"has_imaginary_modes": false, "highest_frequency_cm-1": 408, "optical_frequencies_at_gamma_cm-1": [45, 45, 59, 60, 60, 61, 64, 64, 64, 68, 68, 80, 80, 98, 98, 100, 100, 101, 101, 103, 103, 105, 107, 116, 118, 122, 141, 141, 144, 144, 144, 145, 147, 150, 150, 154, 156, 156, 158, 158, 161, 163, 167, 167, 184, 185, 185, 188, 188, 194, 207, 209, 212, 212, 221, 223, 223, 370, 371, 379, 379, 380, 380], "highest_longitudinal_frequency_at_gamma_cm-1": 408, "frequencies_at_zone_boundary_cm-1": {"M": [27, 30, 36, 40, 54, 54, 55, 60, 61, 65, 66, 70, 77, 77, 78, 82, 90, 91, 92, 99, 99, 100, 101, 102, 110, 111, 114, 119, 135, 137, 138, 139, 141, 142, 148, 149, 149, 152, 154, 154, 156, 156, 161, 170, 173, 175, 176, 177, 177, 182, 188, 188, 197, 203, 211, 217, 218, 222, 224, 230, 369, 370, 374, 381, 386, 401], "A": [33, 33, 33, 33, 51, 51, 51, 51, 62, 62, 62, 62, 71, 71, 71, 71, 91, 91, 96, 96, 96, 96, 109, 109, 109, 109, 119, 119, 132, 132, 145, 145, 145, 145, 149, 149, 154, 154, 154, 154, 155, 155, 164, 164, 164, 164, 186, 186, 186, 186, 188, 188, 207, 207, 216, 216, 217, 217, 217, 217, 379, 379, 379, 379, 387, 387], "L": [38, 38, 40, 40, 47, 47, 48, 48, 61, 61, 68, 68, 79, 79, 84, 84, 90, 90, 91, 91, 98, 98, 102, 102, 108, 108, 112, 112, 136, 136, 139, 139, 144, 144, 145, 145, 154, 154, 155, 155, 161, 161, 169, 169, 171, 171, 177, 177, 180, 180, 185, 185, 195, 195, 215, 215, 219, 219, 228, 228, 376, 376, 379, 379, 391, 391]}, "dispersion_cm-1": {"(ζ, 0, 0)": {"ζ = 0": [0, 0, 0, 45, 45, 59, 60, 60, 61, 64, 64, 64, 68, 68, 80, 80, 98, 99, 100, 101, 101, 103, 103, 104, 105, 107, 116, 118, 122, 141, 141, 144, 144, 145, 147, 150, 150, 153, 154, 156, 158, 158, 161, 163, 167, 167, 182, 184, 185, 188, 188, 193, 194, 207, 209, 212, 212, 221, 223, 233, 370, 371, 379, 379, 380, 408], "ζ = 1/4*": [17, 18, 36, 43, 46, 54, 55, 59, 62, 64, 67, 68, 70, 74, 79, 82, 94, 96, 96, 98, 99, 102, 103, 103, 108, 109, 115, 118, 129, 138, 140, 141, 143, 144, 148, 149, 150, 150, 153, 156, 156, 160, 160, 166, 168, 171, 180, 180, 182, 186, 188, 190, 195, 205, 211, 213, 218, 220, 223, 232, 369, 370, 376, 380, 384, 405], "ζ = 1/2": [27, 30, 36, 40, 54, 54, 55, 60, 61, 65, 66, 70, 77, 77, 78, 82, 90, 91, 92, 99, 99, 100, 101, 102, 110, 111, 114, 119, 135, 137, 138, 139, 141, 142, 148, 149, 149, 152, 154, 154, 156, 156, 161, 170, 173, 175, 176, 177, 177, 182, 188, 188, 197, 203, 211, 217, 218, 222, 224, 230, 369, 370, 374, 381, 386, 401]}, "(ζ, ζ, 0)": {"ζ = 0": [0, 0, 0, 45, 45, 59, 60, 60, 61, 64, 64, 64, 68, 68, 80, 80, 98, 99, 100, 101, 101, 103, 103, 104, 105, 107, 116, 118, 122, 141, 141, 144, 144, 145, 147, 150, 150, 153, 154, 156, 158, 158, 161, 163, 167, 167, 182, 184, 185, 188, 188, 193, 194, 207, 209, 212, 212, 221, 223, 233, 370, 371, 379, 379, 380, 408], "ζ = 1/3*": [32, 32, 41, 47, 47, 47, 57, 59, 59, 67, 72, 72, 74, 77, 80, 80, 88, 88, 96, 100, 100, 100, 100, 103, 110, 110, 111, 120, 135, 135, 137, 141, 141, 145, 145, 150, 151, 151, 152, 152, 154, 157, 167, 171, 171, 173, 176, 179, 179, 180, 180, 188, 200, 200, 215, 219, 219, 219, 227, 227, 370, 370, 373, 385, 385, 400], "ζ = 1/2": [27, 30, 36, 40, 54, 54, 55, 60, 61, 65, 66, 70, 77, 77, 78, 82, 90, 91, 92, 99, 99, 100, 101, 102, 110, 111, 114, 119, 135, 137, 138, 139, 141, 142, 148, 149, 149, 152, 154, 154, 156, 156, 161, 170, 173, 175, 176, 177, 177, 182, 188, 188, 197, 203, 211, 217, 218, 222, 224, 230, 369, 370, 374, 381, 386, 401]}, "(0, 0, ζ)": {"ζ = 0": [0, 0, 0, 45, 45, 59, 60, 60, 61, 64, 64, 64, 68, 68, 80, 80, 98, 98, 100, 100, 101, 101, 103, 103, 105, 108, 116, 122, 126, 141, 141, 144, 144, 144, 145, 150, 150, 153, 155, 156, 156, 158, 158, 161, 167, 167, 183, 185, 185, 188, 188, 194, 207, 207, 209, 212, 212, 221, 223, 223, 371, 379, 379, 380, 380, 402], "ζ = 1/4*": [19, 19, 38, 45, 45, 53, 53, 56, 56, 60, 60, 64, 68, 68, 77, 77, 97, 97, 98, 98, 99, 102, 104, 104, 107, 107, 116, 123, 125, 140, 142, 142, 144, 145, 145, 152, 152, 152, 156, 156, 156, 159, 160, 160, 167, 167, 185, 185, 185, 187, 187, 190, 206, 208, 212, 214, 214, 220, 222, 222, 376, 379, 379, 379, 379, 398], "ζ = 1/2": [33, 33, 33, 33, 51, 51, 51, 51, 62, 62, 62, 62, 71, 71, 71, 71, 91, 91, 96, 96, 96, 96, 109, 109, 109, 109, 119, 119, 132, 132, 145, 145, 145, 145, 149, 149, 154, 154, 154, 154, 155, 155, 164, 164, 164, 164, 186, 186, 186, 186, 188, 188, 207, 207, 216, 216, 217, 217, 217, 217, 379, 379, 379, 379, 387, 387]}}, "density_of_states": {"bin_width_cm-1": 25, "percent_of_modes": [1, 8, 11, 13, 10, 12, 15, 11, 8, 2, 0, 0, 0, 0, 3, 6, 0]}, "mean_frequency_cm-1": 151, "mean_frequency_by_element_cm-1": {"Eu": 90, "O": 365, "Cl": 156}, "debye_temperature_of_the_mean_frequency_K": 290, "widest_gap_cm-1": 136, "branch_groups": [{"branches": 60, "range_cm-1": [0, 233], "kinetic_energy_percent": {"Cl": 60, "Eu": 40}}, {"branches": 6, "range_cm-1": [369, 408], "kinetic_energy_percent": {"O": 94}}], "zero_point_energy_meV_per_atom": 28.1, "vibrational_free_energy_meV_per_atom": {"50 K": 27, "100 K": 22, "200 K": -1, "298 K": -36, "600 K": -184, "1000 K": -439}, "vibrational_entropy_J_per_K_mol_atoms": {"50 K": 5.6, "100 K": 14.9, "200 K": 28.8, "298 K": 37.9, "600 K": 54.8, "1000 K": 67.5}, "isochoric_heat_capacity_J_per_K_mol_atoms": {"50 K": 9.4, "100 K": 17.2, "200 K": 22.2, "298 K": 23.6, "600 K": 24.6, "1000 K": 24.8}, "isochoric_specific_heat_at_298_K_J_per_g_K": 0.31, "mean_on_site_force_constant_N_per_m": {"Eu": 94, "O": 130, "Cl": 56}, "rms_displacement_along_one_axis_at_298_K_Å": {"Eu": 0.116, "O": 0.105, "Cl": 0.129}, "rms_displacement_along_one_axis_at_0_K_Å": {"Eu": 0.04, "O": 0.058, "Cl": 0.06}, "rms_displacement_by_axis_at_298_K_Å": {"Eu": {"c": 0.119, "perpendicular to c": 0.114}, "O": {"c": 0.111, "perpendicular to c": 0.102}, "Cl": {"c": 0.134, "perpendicular to c": 0.126}}}, "ground_state": {"method": "r²SCAN+rVV10", "program": "dft", "energy_above_hull_meV_per_atom": 0, "magnetic_order": "ferromagnetic"}, "notes_on_the_results": {"notes": ["The zone's boundary is listed only where a wave doubles the cell. The softest mode there has 75% of its kinetic energy on Eu and 23% on Cl, and moves the atoms mostly along c.", "The forces are those of its calculated ferromagnetic order at 0 K."]}, "run_times": {"this_property": ["r²SCAN+rVV10 single point, 63 runs (spin-polarised): from 49 s (22 atoms, 72 k-points) to 3.4 min (44 atoms, 36 k-points) on 16 vCPUs (AMD EPYC), summing to 2.6 h.", "PBEsol+U single point, 2 runs (22 atoms, spin-polarised): 46 s (36 k-points) and 67 s (96 k-points) on 4 vCPUs (AMD EPYC).", "PBEsol+U relaxation (22 atoms, 36 k-points, spin-polarised, 4 steps): 24 s on 16 vCPUs (AMD EPYC).", "PBEsol+U single point with band energies, 3 runs (22 atoms, 96 k-points, spin-polarised): from 30 s (bands at 12 k-points) to 58 s (bands at 42 k-points) on 16 vCPUs (AMD EPYC), summing to 2.1 min.", "PBEsol+U DFPT permittivity and Born charges with their ground state (22 atoms, 36 k-points, further k-points of its own for the field's response, spin-polarised): 50 s on 16 vCPUs (AMD EPYC).", "phonopy, phonon spectrum and thermal properties from given force constants (22 atoms): 4 s on 4 vCPUs (AMD EPYC).", "phonopy, phonon density of states from given force constants (22 atoms): 2 s on 4 vCPUs (AMD EPYC).", "phonopy, phonon dispersion from given force constants (22 atoms): 1 s on 4 vCPUs (AMD EPYC).", "Together these used 42 vCPU-hours."]}}